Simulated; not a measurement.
{"formula": "KB3H8", "space_group": "P2_1/m", "property": "electric field gradients and quadrupole couplings", "method": {"name": "r²SCAN", "program": "dft", "known_error": "In our tests on 74 crystals, 83 quadrupole couplings of various elements lay typically 10% from the measured ones, and within 25% four times in five, though small ones can be far off."}, "notes": ["The gradients are for atoms at rest. Vzz is the tensor's principal value of largest size. A coupling is the size of eQVzz/h, for the isotope's tabulated quadrupole moment Q (Stone, IAEA, INDC(NDS)-0833, 2021). A site's number counts its element's sites in the structure's order.", "Our tests had no ²H.", "The remaining notes are on the crystal's structure and ground state.", "The gap in r²SCAN is typically 20 to 30% too narrow, by our tests."], "structure": {"cell": {"a": 5.204, "b": 8.036, "c": 5.648, "beta": 93.39}, "sites": [["K", "2e", 0.2301, 0.25, 0.3969], ["B", "2e", 0.6265, 0.25, 0.948], ["B", "4f", 0.2097, 0.6383, 0.2683], ["H", "2e", 0.3948, 0.25, 0.9264], ["H", "2e", 0.7154, 0.25, 0.1496], ["H", "4f", -0.0051, 0.5845, 0.2305], ["H", "4f", 0.329, 0.5741, 0.1034], ["H", "4f", 0.3224, 0.5874, 0.4464]], "relaxed_in": "r²SCAN", "starting_structure": "a measured one from the Crystallography Open Database"}, "values": {"sites": {"K": {"Vzz_1e21_V_per_m2": 1.11, "asymmetry": 0.32, "isotope": "39K", "quadrupole_coupling_size_MHz": 1.62, "highest_NQR_line_MHz": 0.826}, "B1": {"Vzz_1e21_V_per_m2": 2.21, "asymmetry": 0.57, "Vzz_axis": "along b", "isotope": "11B", "quadrupole_coupling_size_MHz": 2.17, "highest_NQR_line_MHz": 1.14}, "B2": {"Vzz_1e21_V_per_m2": 0.96, "asymmetry": 0.7, "Vzz_axis": "towards a neighbouring H", "isotope": "11B", "quadrupole_coupling_size_MHz": 0.938, "highest_NQR_line_MHz": 0.505}, "H1": {"Vzz_1e21_V_per_m2": 1.87, "asymmetry": 0.02, "isotope": "2H", "quadrupole_coupling_size_MHz": 0.129, "highest_NQR_line_MHz": 0.098}, "H2": {"Vzz_1e21_V_per_m2": 1.92, "asymmetry": 0.01, "isotope": "2H", "quadrupole_coupling_size_MHz": 0.133, "highest_NQR_line_MHz": 0.1}, "H3": {"Vzz_1e21_V_per_m2": 1.9, "asymmetry": 0.03, "isotope": "2H", "quadrupole_coupling_size_MHz": 0.131, "highest_NQR_line_MHz": 0.099}, "H4": {"Vzz_1e21_V_per_m2": 1.29, "asymmetry": 0.73, "isotope": "2H", "quadrupole_coupling_size_MHz": 0.089, "highest_NQR_line_MHz": 0.083}, "H5": {"Vzz_1e21_V_per_m2": 1.91, "asymmetry": 0.06, "isotope": "2H", "quadrupole_coupling_size_MHz": 0.132, "highest_NQR_line_MHz": 0.101}}}, "ground_state": {"method": "r²SCAN", "program": "dft", "energy_above_hull_meV_per_atom": 55, "magnetic_order": "none"}, "notes_on_the_results": {"notes": ["By Löwdin's projections, B1's p orbital along the axis of Vzz holds 0.61 electrons, and the two across it 0.93 each on average; B2's p orbital along the axis of Vzz holds 0.79 electrons, and the two across it 0.95 each on average. These counts move charge from anions to cations, so they compare only between sites with like neighbours, and to about 0.03 electron. In our tests such counts followed large changes of a gradient, but not always those of about 10%."]}, "run_times": {"this_property": ["r²SCAN single point with electric field gradients (24 atoms, 168 k-points): 3 s on 16 vCPUs (AMD EPYC).", "r²SCAN single point (24 atoms, 168 k-points): 6 s on 16 vCPUs (AMD EPYC).", "Together these used 2.4 vCPU-minutes."]}}